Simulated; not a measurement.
{"formula": "Pr2NiZrO6", "space_group": "P2_1/c", "property": "electric field gradients and quadrupole couplings", "method": {"name": "r²SCAN+U (U = 2.4 eV on Ni)", "program": "our DFT code", "known_error": "In our tests on 74 crystals, none a known magnet or with a U, 83 quadrupole couplings lay typically 10% from the measured ones, but small ones can be far off, and in four salts with nearly degenerate d orbitals Fe's Mössbauer splittings were mostly 1.6 to 3 times too large."}, "notes": ["The gradients are for atoms at rest. Vzz is the tensor's principal value of largest size. A coupling is the size of eQVzz/h, for the isotope's tabulated quadrupole moment Q (Stone, IAEA, INDC(NDS)-0833, 2021). A site's number counts its element's sites in the structure's order.", "The gradient at Ni is less sure than the known error says. In our repeats of gradients over 0.3 × 10²¹ V/m² that passed our other checks, our DFT code's and VASP's sizes differed by over a quarter at 17 of 48 sites of Ni and 12 of 44 of Ir, against 4% of all others.", "The gradients are those of the magnetic state, whose order, uneven filling of the orbitals or slight distortion can give a site a gradient or an asymmetry that the structure's symmetry forbids. Where it makes a site's atoms differ, the largest is given. An NQR line leaves out the hyperfine field of that order, which would split it.", "Any hyperfine field from the 4f moments of Pr is left out.", "The remaining notes are on the crystal's structure and ground state.", "Pr is calculated as trivalent, with its 4f electrons held in the core, so their moment and levels are left out. Its PAW file is pslibrary's, regenerated with an added f projector that was set by agreement with VASP.", "Pr's filled 4f level can really lie above the anions' bands, and narrow the gap greatly.", "In our tests on oxides of divalent Mn or Ni, the gap in r²SCAN with a U was mostly too narrow, by up to 1.8 eV.", "r²SCAN+U can choose the wrong magnetic order, or give one to a crystal that really has none."], "caution": "Some of these results are doubtful; see the notes after them.", "values": {"sites": {"Pr": {"Vzz_1e21_V_per_m2": null}, "Ni": {"Vzz_1e21_V_per_m2": 0.57, "asymmetry": 0.36, "isotope": "61Ni", "quadrupole_coupling_size_MHz": 2.22, "highest_NQR_line_MHz": 1.14}, "Zr": {"Vzz_1e21_V_per_m2": -1.7, "asymmetry": 0.79, "isotope": "91Zr", "quadrupole_coupling_size_MHz": 7.23, "highest_NQR_line_MHz": 1.98}, "O1": {"Vzz_1e21_V_per_m2": -2.51, "asymmetry": 0.03, "Vzz_axis": "at 48° to its shortest bond (to Zr)", "isotope": "17O", "quadrupole_coupling_size_MHz": 1.55, "highest_NQR_line_MHz": 0.465}, "O2": {"Vzz_1e21_V_per_m2": -2.22, "asymmetry": 0.22, "Vzz_axis": "at 56° to its shortest bond (to Zr)", "isotope": "17O", "quadrupole_coupling_size_MHz": 1.38, "highest_NQR_line_MHz": 0.409}, "O3": {"Vzz_1e21_V_per_m2": -1.91, "asymmetry": 0.89, "Vzz_axis": "at 46° to its shortest bond (to Zr)", "isotope": "17O", "quadrupole_coupling_size_MHz": 1.18, "highest_NQR_line_MHz": 0.318}}}, "structure": {"cell": {"a": 5.595, "b": 5.804, "c": 9.717, "beta": 124.47}, "sites": [["Pr", "4e", 0.2329, 0.056, 0.7486], ["Ni", "2a", 0, 0, 0], ["Zr", "2d", 0.5, 0, 0.5], ["O", "4e", 0.1492, 0.2005, 0.4481], ["O", "4e", 0.2453, 0.7047, 0.4453], ["O", "4e", 0.3517, 0.0341, 0.2498]], "relaxed_in": "r²SCAN+U (U = 2.4 eV on Ni)", "starting_structure": "a calculated one from the Open Quantum Materials Database"}, "ground_state": {"method": "r²SCAN+U", "program": "our DFT code", "energy_above_hull_meV_per_atom": 8, "magnetic_order_without_4f_moments": "antiferromagnetic"}, "notes_on_the_results": {"notes": ["In 10²¹ V/m², Vzz comes out as −11.9 (asymmetry 0.28) at Pr. That isn't given as a value, since the 4f electrons are frozen as a round shell, which leaves out their own gradient.", "By Löwdin's projections, O1's p orbital along the axis of Vzz holds 1.71 electrons, and the two across it 1.67 each on average; O2's p orbital along the axis of Vzz holds 1.70 electrons, and the two across it 1.68 each on average; O3's p orbital along the axis of Vzz holds 1.70 electrons, and the two across it 1.67 each on average. These counts move charge from anions to cations, so they compare only between sites with like neighbours, and to about 0.03 electron. In our tests an imbalance of under 0.2 electron followed the gradient poorly.", "Where the asymmetry is near 1, Vzz's sign and axis say little."]}, "run_times": {"this_property": ["Our DFT code, r²SCAN+U single point with electric field gradients (40 atoms, 80 k-points, spin-polarised): 59 s on 16 vCPUs (AMD EPYC).", "Our DFT code, r²SCAN+U single point (40 atoms, 80 k-points, spin-polarised): 2.1 min on 16 vCPUs (AMD EPYC).", "Together these used 50 vCPU-minutes."]}}